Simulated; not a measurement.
{"formula": "BaPdCuSi", "space_group": "R3m", "property": "relaxed structure and formation energy", "method": {"name": "r²SCAN", "program": "dft", "known_error": "On alloys and other crystals with few anions or none in our tests, it missed measured formation enthalpies by 0.05 eV per atom and volumes by 1.5% on average. Its competing phases and elements may have used any of our builds. Put on one zero, their energies agreed within 0.13 meV per atom in nine of ten, but about one magnetic run in fifty ended in another state."}, "notes": ["A learned potential took the relaxation's first steps, and DFT finished it. No distortion of lower symmetry was looked for, except any that an order of spins or orbitals brings, so the crystal may be unstable against one.", "The hull is built from a list of measured and predicted phases of these elements, in the same method. Most of those were relaxed by a learned potential and then loosely by DFT, which in a few left the potential's cell as it was.", "In our tests the cohesive energies of 22 transition metals missed by 0.4 eV per atom on average, and a compound carries its elements' errors in proportion.", "The states at the Fermi level are averaged over about 0.1 eV.", "The formation energy is relative to bcc Ba, fcc Pd (ferromagnetic in r²SCAN, unlike the real metal; the moments lower that metal by about 10 meV per Pd atom), fcc Cu and diamond Si.", "Our list of phases has no other structure of this formula, so none was compared."], "values": {"formation_energy_eV_per_atom": -0.506, "energy_above_hull_meV_per_atom": 96, "cohesive_energy_eV_per_atom": 4.18, "band_gap_eV": 0.0, "states_at_fermi_level_per_eV_per_atom": 0.39, "unenhanced_sommerfeld_coefficient_mJ_per_K2_per_mol_of_atoms": 0.92, "density_g_per_cm3": 6.28, "volume_Å3_per_atom": 22.17, "magnetic_order": "none", "dimensions_of_bonding": 3, "is_polar": true, "nearest_neighbours_Å": {"Cu–Si": 2.49, "Pd–Si": 2.49, "Ba–Cu": 3.18}, "neighbours": {"Ba": "4 Cu (1 at 3.18 and 3 at 3.48 Å), 4 Pd (1 at 3.24 and 3 at 3.44 Å) and 6 Si (3 at 3.72 and 3 at 3.77 Å)", "Pd": "3 Si at 2.49 Å, 3 Cu at 2.58 Å and 4 Ba (1 at 3.24 and 3 at 3.44 Å)", "Cu": "3 Si at 2.49 Å, 3 Pd at 2.58 Å and 4 Ba (1 at 3.18 and 3 at 3.48 Å)", "Si": "3 Pd at 2.49 Å, 3 Cu at 2.49 Å and 6 Ba (3 at 3.72 and 3 at 3.77 Å)"}, "lowest_mixture_of_other_formulas": [{"formula": "BaPdSi", "space_group": "P2_13", "share_of_atoms": 0.75, "formation_energy_eV_per_atom": -0.803, "structure_is_from": "the Materials Project"}, {"formula": "Cu", "share_of_atoms": 0.25}], "energy_above_that_mixture_meV_per_atom": 96}, "structure": {"cell": {"a": 4.258, "c": 16.945}, "sites": [["Ba", "3a", 0, 0, 0], ["Pd", "3a", 0, 0, 0.1915], ["Cu", "3a", 0, 0, 0.8121], ["Si", "3a", 0, 0, 0.502]], "relaxed_in": "r²SCAN", "before_relaxation": {"source": "a calculated one from the Alexandria database", "space_group": "R3m", "cell": {"a": 4.289, "c": 17.132}, "sites": [["Ba", "3a", 0, 0, 0], ["Pd", "3a", 0, 0, 0.1924], ["Cu", "3a", 0, 0, 0.8109], ["Si", "3a", 0, 0, 0.5026]]}}, "notes_on_the_results": {"notes": ["No lower state came from starting with parallel or opposed spins."]}, "run_times": {"relaxation_and_ground_state": ["The learned potential PET-MAD, first guess at the structure, which DFT may not use (4 atoms): 13 s on 4 vCPUs (AMD EPYC).", "r²SCAN single point, 8 runs: from 5 s (4 atoms, 320 k-points, light settings) to 30 s (8 atoms, 160 k-points, spin-polarised, light settings) on 4 vCPUs, summing to 1.7 min.", "r²SCAN single point (8 atoms, 256 k-points, spin-polarised, light settings): 27 s on 16 vCPUs (Intel Xeon).", "r²SCAN relaxation (4 atoms, 500 k-points, 5 steps): 14 s on 4 vCPUs (AMD EPYC).", "r²SCAN relaxation (4 atoms, 2,560 k-points, 5 steps): 17 s on 16 vCPUs (AMD EPYC).", "r²SCAN single point with band energies (4 atoms, 675 k-points, bands at 264 k-points): 21 s on 4 vCPUs (AMD EPYC).", "Together these used 22 vCPU-minutes."]}}